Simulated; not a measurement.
{"material": "amorphous Ta₅₉Y₂₂La₁₉ oxide", "nominal_atomic_percent": {"La": 6.15, "O": 67.64, "Ta": 19.09, "Y": 7.12}, "how_its_cells_were_made": "The learned potential PET-MAD-S 1.6 cooled 6 melts of about 99 atoms (starting temperature 3900 to 4400 K) at 86 to 98 K/ps, with its pressure corrected to DFT's, to 45% of their starting temperature, and then to 300 K in a few ps. VASP, in r²SCAN+rVV10 without spin, then relaxed each glass's atoms and volume at 0 K. Springs kept the hot anions from pairing. So fast a quench leaves more disorder than a real glass has, and the composition may really crystallise or unmix.", "cell": "Number 3 of 6. One cell's values scatter about the glass's.", "atoms_in_the_cell": {"La": 6, "O": 67, "Ta": 19, "Y": 7}, "structure": {"method": "A learned potential's quench, last relaxed in r²SCAN+rVV10 by our DFT code.", "cubic_cell_side_angstrom": 10.992, "positions_angstrom": {"La": [[6.67, 0.67, 3.2], [1.75, 9.13, 1.33], [10.13, 6.62, 3.39], [5.63, 7.9, 2.41], [4.31, 5.33, 7.39], [0.62, 0.59, 6.11]], "O": [[10.63, 0.06, 1.39], [10.85, 1.9, 8.05], [4.82, 10.22, 2.14], [1.88, 5.3, 10.99], [5.36, 9.32, 4.61], [2.84, 5.05, 5.28], [8.96, 10.87, 6.94], [5.78, 0.83, 9.35], [8.26, 10.34, 1.69], [7.82, 1.82, 8.17], [0.65, 2.69, 0.04], [10.82, 4.4, 4.4], [8.28, 9.84, 4.29], [8.9, 1.57, 10.75], [2.69, 0.53, 7.77], [0.13, 0.79, 3.85], [6.31, 8.38, 10.89], [10.62, 9.61, 5.1], [2.96, 7.24, 8.71], [6.22, 1.43, 0.82], [5.1, 6.09, 9.5], [10.76, 10.52, 9.82], [1.63, 6.29, 2.6], [1.0, 6.64, 5.21], [1.64, 2.83, 5.67], [10.74, 6.59, 8.89], [1.87, 5.01, 7.91], [7.12, 9.25, 6.66], [9.14, 3.99, 9.09], [10.18, 3.15, 2.29], [4.54, 4.57, 0.68], [9.32, 8.63, 10.72], [6.66, 6.07, 1.19], [6.56, 6.29, 6.8], [3.55, 1.98, 9.76], [6.39, 6.86, 4.47], [9.7, 2.34, 5.66], [7.25, 3.02, 4.22], [9.0, 7.2, 5.59], [10.8, 8.85, 2.64], [2.21, 0.29, 0.42], [2.71, 10.2, 5.55], [5.13, 8.29, 7.86], [7.84, 10.47, 9.59], [4.12, 2.96, 6.99], [2.32, 0.05, 2.91], [0.89, 9.29, 7.72], [4.04, 5.91, 3.05], [9.69, 5.99, 0.93], [1.1, 8.03, 10.3], [10.45, 4.6, 7.04], [3.88, 7.4, 5.81], [8.14, 7.77, 2.25], [7.7, 6.11, 9.87], [8.45, 5.01, 3.75], [9.26, 8.37, 7.89], [8.81, 1.26, 3.29], [3.07, 8.47, 3.41], [2.64, 3.47, 2.51], [5.54, 0.36, 7.01], [4.54, 1.12, 4.22], [5.3, 4.41, 5.22], [3.78, 7.52, 0.58], [7.52, 3.68, 0.37], [8.0, 4.27, 6.57], [6.0, 3.49, 9.38], [3.88, 9.67, 9.71]], "Ta": [[10.74, 8.72, 9.07], [6.19, 4.99, 10.68], [3.0, 5.08, 1.63], [7.07, 2.1, 10.26], [9.37, 2.93, 7.54], [7.03, 5.01, 5.1], [4.74, 7.98, 9.98], [4.29, 1.49, 8.08], [5.78, 7.99, 5.98], [9.17, 10.66, 0.1], [7.27, 10.94, 7.86], [1.54, 6.2, 9.37], [9.19, 3.07, 3.93], [2.66, 6.78, 4.24], [3.68, 10.4, 3.96], [9.03, 9.05, 5.94], [9.9, 10.45, 3.24], [8.29, 7.15, 0.53], [0.95, 4.6, 5.88]], "Y": [[8.76, 6.06, 7.84], [1.37, 1.29, 9.66], [9.82, 3.81, 0.24], [1.07, 1.74, 1.98], [3.69, 3.07, 4.7], [4.39, 0.3, 0.18], [3.08, 9.24, 7.51]]}}, "density": {"method": "The volume that VASP's r²SCAN+rVV10 gave after the learned potential's quench.", "known_error": "It was 4% from the measured density (root mean square) in 45 oxide glasses and dense films.", "g_per_cm3": 7.46}, "thermal_conductivity": {"method": "Calculated by the harmonic theory of Allen and Feldman, in r²SCAN+rVV10 without spin, by our plane-wave PAW DFT code. That relaxed the cell's atoms again at its volume, to 0.003 eV/Å, and found its force constants by perturbation theory, at 500 eV and Γ. They were interpolated to 4×4×4 wavevectors, with the long-ranged forces of the Born charges. A mode's diffusivity sums its couplings to the others by the heat flux, and we gave that sum's delta function a Gaussian's standard deviation of 1.1 meV, which is four spacings of the lower half of the modes. The modes have Bose–Einstein statistics, and the structure is frozen at every temperature. Anharmonicity, the long free paths of sound waves, any electrons' heat and a film's interfaces are left out.", "known_error": "It usually reads low, and it failed its check on films. For about 55 bulk oxide glasses at room temperature, it gave a median 0.8 of the measured value, and 0.65 to 1.1 for eight in ten. About a quarter of those were measured as diffusivities, which we multiplied by our own heat capacities. For 19 oxide and nitride films the median was 0.8 too, but that range was 0.5 to 1.6, and it predicted the changes between one laboratory's films no better than assuming none. In–Zn and In–Ga–Zn oxides read 0.45 to 0.75, and no oxide of Hf or Zr could be checked. Other temperatures are nearly unchecked, and the cold values can be much lower still, as Si₃N₄'s was at 100 K.", "at_300_k_w_per_m_k": 0.755, "along_x_y_and_z_at_300_k_w_per_m_k": [0.727, 0.772, 0.767], "by_temperature_w_per_m_k": {"100 K": 0.392, "150 K": 0.532, "200 K": 0.632, "250 K": 0.704, "300 K": 0.755, "400 K": 0.82, "500 K": 0.856, "600 K": 0.878}}, "dielectric_response": {"method": "Perturbation theory in r²SCAN+rVV10 by our DFT code, on a shifted 2×2×2 mesh, with the ions' part from the harmonic modes at Γ. One soft mode can dominate that part in a cell.", "known_error": "These weren't themselves checked against measurements. In 356 oxide cells both constants were a median 2% above those of a method in VASP, whose static constant erred by about 25% against measured oxides. That one was 1.6 to 1.8 times too high for five of nine films with much La or Zr, and only 0.4 to 0.6 of the four highest measured constants, those of Nb₂O₅, SrTa₂O₆, LaLuO₃ and a bismuth borate.", "electronic_dielectric_constant": 4.33, "static_dielectric_constant": 20.5, "mean_born_charges_e": {"La": 4.37, "O": -2.46, "Ta": 5.79, "Y": 4.11}}, "run_times": ["r²SCAN+rVV10 relaxation, perturbation theory with a field and Allen–Feldman sums in our DFT code (99 atoms): 568 s on 16 vCPUs (AMD EPYC)."]}